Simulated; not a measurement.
{"material": "amorphous SiO₂/largely crystalline HfO₂ with an oxide layer of Ta, at 3.6×10¹⁴ cations/cm²", "family": "thinner and thicker dipole layers between amorphous silica and largely crystalline hafnia", "design": {"dopant": "Ta", "codopant": null, "share": 50, "cations": 4}, "added_cations_1e14_per_cm2": {"Ta": 3.63}, "method": "Learned potentials made this structure. NEP89 quenched the two films, and PET-MAD relaxed them, and then, with every mass set to 25 u, melted the middle of the stack at 5000 K, held it at 3200 K for 4.5 ps, cooled it to 1400 K in 9 ps and then to 100 K, and relaxed it. r²SCAN at 500 eV (PAW, Γ point, dipole correction) then relaxed it for up to 12 steps, towards 0.12 eV/Å. Atoms tagged 0 stayed where the potentials put them, and those tagged 2 moved as one body. The undoped stacks' and crystalline oxides' values were calculated beforehand in the DFT code, with the same PAW files. A threshold shift is the vacuum step of a blank, which is the same stack with a layer of HfO₂, less this stack's. The blank's layer has as many cations as this one. What HSE06 adds to the blank is taken from a blank with eight. No cell was tested for whether bonds still join the silica to the hafnia.", "check_against_measurements": "At this dose the method failed its check. With La, Al and Y, mean shifts from the blank were 0.165 V off, where predicting no shift gives 0.166, though the three came out in the measured order. From the stack with no layer, which wasn't the check's zero, they were 0.05 V off. The measured values were interpolated or scaled from other doses, and the other elements and quantities are unchecked at this one. Measured with Ta alone, in other stacks: about +0.1 V from a cap of unknown dose (Sato et al., VLSI Symposium 2008).", "limits": "There is no silicon channel, gate metal or fixed charge, and the layer was put at the interface by hand. The potentials have no explicit long-range electrostatics. PET-MAD's energies favour large dipoles more than r²SCAN's do, so it probably exaggerates differences between layers. The slab's free faces can set its gap. The melt's height is fixed by an assumed volume for each oxide, which the added thickness mostly repeats.", "note": "This is one small glass. Its step scatters from glass to glass by 0.6 to 1.2 V, depending on the layer, so only the mean of many is a prediction. A state's shares are as the DFT code divides it among the atoms, and another division would give other shares.", "zero_of_the_shifts": "The blank only adds HfO₂ to HfO₂, which should shift nothing, yet its vacuum step lies 0.21 ± 0.05 V from that of the stack with no layer, for an unknown cause. So the zero of these shifts is unsure by about that much, and those from the blank were mostly more negative than the measured ones.", "threshold_shift_of_all_cells_V": {"mean": -0.264, "standard_error": 0.068, "cells": 128, "mean_from_the_stack_with_no_layer": -0.051}, "r2SCAN": {"vacuum_step_hafnia_less_silica_eV": -1.416, "slab_gap_eV": 4.165, "highest_filled_state_shares": {"O": 0.96, "Si": 0.0, "Hf": 0.04, "Ta": 0.0}, "lowest_empty_state_shares": {"O": 0.39, "Si": 0.01, "Hf": 0.32, "Ta": 0.29}, "threshold_shift_V": 0.428, "largest_force_left_eV_per_angstrom": 0.106, "dopants": {"Ta": {"effective_coordination_number": 5.07, "oxygen_bond_angstrom": 1.947, "share_of_its_oxygens_on_Si": 0.32, "share_of_its_oxygens_on_Hf": 0.74}}, "Si_O_Si_bridges": 43, "oxygens_on_one_Si": 10, "O_O_bonds": 0}, "structure_from_the_learned_potentials": {"cell_angstrom": [10.5, 10.5, 28.0], "elements": "O O O O O O Si O O O O Si O Si O O O O O O Si Si O O O Si O O Si Si O O Si O O O Si Si O O O Si O Si O Si O O O O O Si Si Si O O Si Si O Si O Si O Si O O O Si O O O Si O O O Hf O O O Hf Hf Hf O O O Hf Hf O O O O O O O O O O O Hf O O Hf O Hf O Hf O O Hf Hf O O Hf O O Hf Hf Hf O O O O O Hf Hf Hf O O O O O O Hf O O O Hf Hf O O Hf Hf O O O O Ta Ta O O O Ta O O Ta O O O", "tags": "10001101011011010100010001101011110100110100101110011000110110110010001012112222121121221212222111111221211221212112211222212111121221121112221211111111111111", "positions_angstrom": [[8.632, 6.818, 14.174], [0.661, 9.747, 8.135], [6.392, 0.08, 5.871], [7.056, 6.276, 7.76], [1.503, 0.785, 12.698], [6.672, 4.398, 9.713], [3.548, 4.322, 8.382], [1.012, 7.919, 13.184], [1.014, 5.761, 5.512], [0.77, 9.596, 10.616], [1.832, 5.44, 16.76], [2.032, 4.522, 5.811], [4.986, 6.512, 11.778], [7.104, 9.34, 9.839], [0.21, 8.219, 6.017], [8.695, 2.103, 9.413], [8.786, 9.761, 6.86], [3.759, 5.347, 9.624], [6.623, 9.384, 8.285], [3.448, 2.837, 9.03], [7.683, 5.137, 8.691], [5.01, 8.133, 11.914], [4.848, 4.446, 7.413], [6.923, 8.059, 5.935], [3.56, 4.6, 5.16], [10.327, 6.053, 9.471], [5.028, 4.04, 11.641], [0.083, 6.417, 7.924], [1.447, 10.45, 9.385], [8.781, 2.547, 7.885], [8.639, 8.763, 9.881], [2.573, 5.21, 11.921], [2.588, 8.087, 13.463], [3.382, 8.342, 12.068], [0.452, 0.403, 5.757], [1.018, 3.092, 11.952], [10.4, 6.648, 6.314], [6.131, 1.59, 6.438], [0.749, 4.831, 10.001], [9.539, 1.278, 11.716], [1.228, 3.154, 5.362], [1.068, 4.647, 11.599], [7.602, 1.926, 6.997], [0.953, 1.858, 6.324], [0.172, 7.242, 10.49], [5.069, 4.354, 5.806], [8.758, 5.801, 9.686], [5.897, 8.596, 10.639], [7.213, 2.56, 11.579], [2.431, 1.623, 6.933], [10.278, 2.245, 7.378], [0.66, 1.579, 11.575], [8.191, 1.536, 10.834], [3.51, 1.493, 8.125], [5.62, 2.829, 5.486], [5.017, 1.381, 7.591], [9.963, 8.636, 10.842], [6.628, 4.043, 11.319], [8.871, 6.285, 5.827], [4.05, 5.283, 11.238], [1.075, 1.415, 9.993], [7.275, 6.494, 6.169], [9.321, 8.819, 12.345], [2.134, 6.834, 15.862], [2.263, 4.556, 7.423], [8.531, 4.134, 7.753], [7.247, 0.271, 10.559], [10.399, 9.663, 6.69], [6.222, 5.468, 5.414], [3.064, 0.186, 8.934], [9.165, 7.766, 18.004], [7.186, 9.444, 6.75], [2.864, 9.33, 14.453], [4.014, 10.246, 22.828], [2.608, 2.65, 15.169], [9.725, 9.454, 19.021], [9.251, 2.599, 20.827], [7.511, 7.806, 22.783], [7.517, 10.248, 22.831], [5.762, 3.847, 22.411], [7.053, 4.208, 16.731], [7.513, 1.188, 21.306], [7.485, 0.996, 19.226], [5.559, 8.964, 13.219], [4.012, 2.553, 22.778], [0.956, 3.43, 16.076], [4.017, 6.433, 21.305], [9.264, 0.069, 21.017], [8.235, 2.334, 16.631], [4.011, 4.996, 22.836], [0.442, 0.925, 19.234], [2.257, 2.593, 20.825], [0.517, 4.993, 22.84], [9.259, 7.847, 20.825], [5.766, 0.07, 21.013], [0.543, 7.324, 15.795], [0.689, 6.004, 19.15], [6.585, 8.659, 18.295], [2.255, 4.74, 18.852], [4.045, 9.178, 18.828], [5.649, 8.521, 15.966], [5.766, 9.098, 22.403], [5.76, 2.596, 20.822], [4.669, 7.477, 17.901], [7.512, 4.998, 22.84], [8.968, 2.398, 18.509], [7.759, 3.894, 18.594], [0.507, 2.551, 22.781], [9.261, 3.848, 22.415], [5.718, 10.483, 18.726], [5.765, 5.317, 21.021], [3.063, 7.678, 16.833], [7.514, 6.436, 21.31], [0.02, 3.81, 17.868], [2.438, 0.544, 16.825], [2.268, 9.095, 22.403], [0.518, 6.43, 21.308], [8.922, 0.586, 15.648], [2.678, 3.148, 17.677], [2.273, 7.842, 20.818], [7.506, 2.555, 22.783], [4.021, 7.804, 22.776], [9.265, 5.321, 21.028], [2.321, 10.404, 18.685], [4.013, 1.184, 21.303], [10.24, 6.108, 17.348], [9.206, 0.1, 17.51], [0.059, 10.01, 14.698], [10.3, 4.642, 15.076], [0.522, 7.801, 22.775], [0.144, 1.766, 15.406], [2.265, 5.315, 21.018], [9.265, 9.1, 22.408], [8.433, 5.809, 16.688], [4.155, 0.946, 14.758], [0.515, 10.242, 22.834], [7.488, 7.665, 16.745], [1.898, 0.634, 14.611], [3.794, 5.991, 19.048], [2.262, 0.067, 21.014], [0.513, 1.183, 21.308], [2.263, 3.847, 22.411], [8.512, 8.922, 15.473], [5.766, 7.846, 20.818], [10.359, 5.244, 12.487], [6.036, 6.163, 17.116], [5.471, 10.026, 14.838], [9.901, 8.333, 14.089], [7.596, 4.968, 12.228], [7.066, 0.429, 14.725], [5.318, 0.582, 16.872], [3.919, 2.032, 16.546], [1.006, 8.916, 18.678], [7.592, 4.155, 14.782], [8.843, 5.052, 13.714], [5.225, 3.333, 16.601], [2.845, 6.736, 14.407], [4.019, 1.147, 19.156]]}, "structure_after_r2SCAN": {"cell_angstrom": [10.5, 10.5, 28.0], "elements": "O O O O O O Si O O O O Si O Si O O O O O O Si Si O O O Si O O Si Si O O Si O O O Si Si O O O Si O Si O Si O O O O O Si Si Si O O Si Si O Si O Si O Si O O O Si O O O Si O O O Hf O O O Hf Hf Hf O O O Hf Hf O O O O O O O O O O O Hf O O Hf O Hf O Hf O O Hf Hf O O Hf O O Hf Hf Hf O O O O O Hf Hf Hf O O O O O O Hf O O O Hf Hf O O Hf Hf O O O O Ta Ta O O O Ta O O Ta O O O", "tags": "10001101011011010100010001101011110100110100101110011000110110110010001012112222121121221212222111111221211221212112211222212111121221121112221211111111111111", "positions_angstrom": [[8.621, 6.845, 14.27], [0.661, 9.747, 8.135], [6.392, 0.08, 5.871], [7.056, 6.276, 7.76], [1.617, 0.812, 12.514], [6.676, 4.381, 9.7], [3.548, 4.322, 8.382], [1.088, 7.971, 12.974], [1.014, 5.761, 5.512], [0.815, 9.607, 10.603], [1.993, 5.435, 16.487], [2.032, 4.522, 5.811], [4.992, 6.439, 11.788], [7.166, 9.308, 9.808], [0.21, 8.219, 6.017], [8.687, 2.062, 9.403], [8.786, 9.761, 6.86], [3.769, 5.336, 9.628], [6.623, 9.384, 8.285], [3.448, 2.837, 9.03], [7.683, 5.137, 8.691], [5.074, 8.062, 11.778], [4.848, 4.446, 7.413], [6.923, 8.059, 5.935], [3.56, 4.6, 5.16], [10.328, 6.047, 9.457], [5.056, 3.979, 11.633], [0.083, 6.417, 7.924], [1.456, 10.46, 9.362], [8.781, 2.547, 7.885], [8.725, 8.814, 9.788], [2.584, 5.085, 11.904], [2.664, 8.116, 13.221], [3.452, 8.341, 11.817], [0.452, 0.403, 5.757], [0.83, 3.096, 11.935], [10.4, 6.648, 6.314], [6.131, 1.59, 6.438], [0.744, 4.818, 9.975], [9.538, 1.171, 11.687], [1.228, 3.154, 5.362], [1.052, 4.634, 11.568], [7.602, 1.926, 6.997], [0.953, 1.858, 6.324], [0.217, 7.245, 10.438], [5.069, 4.354, 5.806], [8.76, 5.804, 9.687], [6.027, 8.414, 10.531], [7.285, 2.571, 11.584], [2.431, 1.623, 6.933], [10.278, 2.245, 7.378], [0.634, 1.568, 11.493], [8.187, 1.487, 10.822], [3.51, 1.493, 8.125], [5.62, 2.829, 5.486], [5.017, 1.381, 7.591], [10.013, 8.638, 10.784], [6.653, 4.033, 11.305], [8.871, 6.285, 5.827], [4.065, 5.213, 11.236], [1.03, 1.437, 9.908], [7.275, 6.494, 6.169], [9.316, 8.742, 12.265], [2.262, 6.839, 15.607], [2.263, 4.556, 7.423], [8.531, 4.134, 7.753], [7.217, 0.228, 10.576], [10.399, 9.663, 6.69], [6.222, 5.468, 5.414], [3.064, 0.186, 8.934], [9.301, 7.779, 17.607], [7.186, 9.444, 6.75], [2.982, 9.345, 14.207], [4.15, 10.2, 22.517], [2.74, 2.629, 14.984], [9.81, 9.424, 18.681], [9.386, 2.554, 20.516], [7.646, 7.76, 22.472], [7.652, 10.203, 22.52], [5.897, 3.801, 22.1], [7.128, 4.127, 16.61], [7.648, 1.143, 20.995], [7.65, 0.87, 18.934], [5.625, 8.938, 13.032], [4.147, 2.507, 22.467], [1.091, 3.422, 15.85], [4.152, 6.388, 20.994], [9.399, 0.024, 20.706], [8.327, 2.309, 16.383], [4.146, 4.951, 22.525], [0.593, 0.889, 18.947], [2.392, 2.547, 20.514], [0.652, 4.947, 22.53], [9.394, 7.801, 20.514], [5.901, 0.024, 20.702], [0.671, 7.335, 15.544], [0.802, 5.963, 18.848], [6.729, 8.598, 17.974], [2.388, 4.736, 18.571], [4.19, 9.133, 18.592], [5.768, 8.477, 15.694], [5.901, 9.053, 22.092], [5.895, 2.551, 20.512], [4.808, 7.458, 17.588], [7.647, 4.952, 22.529], [9.145, 2.307, 18.231], [7.842, 3.736, 18.42], [0.642, 2.505, 22.47], [9.396, 3.802, 22.104], [5.87, 10.4, 18.452], [5.9, 5.272, 20.71], [3.166, 7.708, 16.573], [7.649, 6.391, 21.0], [0.147, 3.743, 17.633], [2.52, 0.484, 16.583], [2.402, 9.05, 22.092], [0.653, 6.385, 20.997], [9.024, 0.636, 15.354], [2.742, 3.116, 17.446], [2.408, 7.796, 20.508], [7.641, 2.509, 22.472], [4.156, 7.758, 22.465], [9.4, 5.275, 20.717], [2.437, 10.303, 18.427], [4.148, 1.138, 20.992], [10.348, 6.041, 17.051], [9.412, 0.167, 17.208], [0.199, 10.005, 14.521], [10.36, 4.754, 15.039], [0.657, 7.756, 22.464], [0.245, 1.824, 15.087], [2.4, 5.269, 20.707], [9.4, 9.054, 22.097], [8.489, 5.692, 16.654], [4.267, 0.946, 14.559], [0.65, 10.196, 22.523], [7.611, 7.579, 16.385], [2.039, 0.64, 14.411], [3.937, 5.977, 18.76], [2.397, 0.021, 20.704], [0.648, 1.137, 20.997], [2.398, 3.801, 22.1], [8.595, 9.03, 15.262], [5.901, 7.8, 20.508], [10.396, 5.34, 12.462], [6.101, 6.106, 16.802], [5.589, 10.037, 14.621], [10.01, 8.333, 13.987], [7.608, 5.026, 12.17], [7.159, 0.466, 14.422], [5.456, 0.494, 16.603], [4.024, 1.956, 16.386], [1.092, 8.86, 18.411], [7.679, 4.094, 14.638], [8.86, 5.103, 13.652], [5.302, 3.269, 16.462], [2.951, 6.756, 14.147], [4.154, 1.122, 18.794]]}, "run_times": ["melt and quench of 2 cells with the learned potential PET-MAD, 64 runs (158 atoms): 1,997 to 5,531 s each on 4 vCPUs (AMD EPYC, Intel Xeon).", "r²SCAN relaxation, 128 runs (158 atoms): 118 to 1,079 s each on 16 vCPUs (AMD EPYC, Intel Xeon).", "HSE06 single point, 4 runs (158 atoms): 459 to 984 s each on 16 vCPUs (AMD EPYC, Intel Xeon)."]}